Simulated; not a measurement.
{"formula": "Ba5SnTe6", "space_group": "C2/m", "property": "point defect", "of": {"defect": "interstitial H"}, "method": {"name": "r²SCAN+rVV10 supercell at one k-point, searched from several starting structures in PBEsol, corrected for its size, and set against HSE06's band edges", "program": "VASP 6.6.1, with our DFT code for the band edges and the permittivity, and pydefect 0.10.1 for the correction", "known_error": "Hydrogen's levels were 0.07 eV from measured ones on average in eight semiconductors; formation energies were 0.5 eV off for Schottky and Frenkel pairs, nearly all in halides, and a like calculation of neutral oxygen vacancies was 0.8 eV off."}, "notes": ["Charges from +1 to −1 were calculated, in a supercell of 48 atoms whose images lie 12.9 Å apart. There, at one mean-value k-point, away from Γ, VASP relaxed twelve defect structures with PBEsol, and then, with r²SCAN+rVV10, the best at each charge that the defect held. A relaxation stops, often at its first step in the second functional, once it is predicted to gain under 4 meV more in the first or 8 meV in the second, and that gain is counted. One that runs out of steps may have up to 50 meV left. The size correction (after Kumagai and Oba) uses a static permittivity of 24 to 33 by axis.", "H₂ is taken as no richer than at 1000 K and 1 bar, and all else is at 0 K.", "Only its likeliest places were calculated, so a lower one may have been missed. Only the nearest neighbours are listed, so longer bonds may be left out.", "The remaining notes are on the crystal's structure and ground state.", "The gap in r²SCAN+rVV10 is typically 20 to 30% too narrow, by our tests.", "With spin–orbit coupling a gap in r²SCAN+rVV10 is usually too narrow, so it needn't be nearer the real one than the gap without."], "structure": {"cell": {"a": 8.472, "b": 14.67, "c": 8.472, "beta": 109.51}, "sites": [["Ba", "2a", 0, 0, 0], ["Ba", "4g", 0, 0.3315, 0], ["Ba", "4h", 0, 0.1661, 0.5], ["Sn", "2d", 0, 0.5, 0.5], ["Te", "4i", 0.2618, 0, 0.7429], ["Te", "8j", 0.2403, 0.34, 0.7414]], "relaxed_in": "r²SCAN+rVV10", "starting_structure": "a calculated one from the Alexandria database"}, "values": {"host_band_gap_eV": 2.3, "stable_charges": [1, -1], "transition_levels": [{"charges": "+1/-1", "above_valence_band_eV": 1.12, "below_conduction_band_eV": 1.18}], "formation_energy_with_fermi_level_at_valence_band_top_eV": {"+1": 0.52, "-1": 2.75}, "formation_energy_with_fermi_level_in_mid_gap_eV": 1.61, "growth_for_these_energies": {"favours_the_defect": "most", "chemical_potentials_from_elements_at_0_K_eV": {"H": -0.71}, "in_equilibrium_with": ["H₂ gas at 1000 K and 1 bar"]}}, "ground_state": {"method": "r²SCAN+rVV10", "program": "our DFT code", "energy_above_hull_meV_per_atom": 37, "magnetic_order": "none"}, "notes_on_the_results": {"notes": ["Aligned by the mean electrostatic potential, HSE06's valence-band top lies 0.21 eV below r²SCAN+rVV10's, and its conduction-band bottom 0.16 eV above r²SCAN+rVV10's, whose gap is 1.93 eV with the supercell's settings. These values leave out spin–orbit coupling, which narrows the ground state's gap by 0.13 eV. Unless it is said below, a deep level stays put while those edges move, so its depth changes by that edge's shift.", "The level (+1/−1) takes more than one electron at once (negative U), and there the charge 0 lies 0.47 eV higher with its hole self-trapped (and its self-interaction taken out).", "At a charge of +1, it has 1 Te at 1.73 Å. At a charge of −1, it has 4 Ba at 2.71 to 2.75 Å and 3 Te at 3.30 Å.", "The following capture's numbers are only for information, and aren't settled, since one of its two states is never stable. At a charge of 0 the defect can capture an electron from the conduction-band bottom, which frees 1.65 eV. The atoms then move, by 5.7 amu^½ Å in mass-weighted distance, and give 0.98 eV to phonons, so the emission peaks at 0.67 eV. Of that relaxation, 0.15 eV is the correction for the cell's size, mostly for the ions' polarisation beyond it. The motion and its forces are only those within the cell. By the forces that set off that motion, the phonons' mean energy is 55 meV, and so the Huang–Rhys factor is 18. That makes the band 0.55 eV wide at half its height in the cold, and 0.62 eV at 300 K. The two states' parabolas cross 0.12 eV up, which is the classical barrier to capture without light. Any error in HSE06's gap passes into these energies. This capture is at the level (0/−1), 0.65 eV above the valence-band top and 1.65 eV below the conduction-band bottom. That isn't among the levels above, since the state at a charge of 0 misses being stable by 0.47 eV where it comes nearest. In that state the hole traps itself. 36% of its orbital is on one Te, with 21% on one H nearby. The Te's bond to Sn, of 3.16 Å, lengthens by 0.18 Å, and its 5 bonds to Ba, of 3.40 to 3.62 Å, lengthen by between 0.00 and 0.08 Å. Of the atoms that hold it, one H and one Te close from 3.30 to 2.39 Å.", "With the Fermi level at the valence-band top, the formation energy is 2.11 eV at a charge of 0. By these runs that charge is never stable."]}, "run_times": {"this_property": ["Our DFT code, r²SCAN single point, 2 runs (12 atoms): 12 s (3×3×3 k-mesh) and 26 s (84 k-points) on 4 vCPUs (AMD EPYC).", "Our DFT code, r²SCAN single point with band energies, 2 runs (12 atoms, 3×3×3 k-mesh): 12 s (bands at 37 k-points) and 16 s (bands at 52 k-points) on 16 vCPUs (AMD EPYC).", "Our DFT code, r²SCAN single point with band energies (12 atoms, 3×3×3 k-mesh, bands at 10 k-points): 16 s on 4 vCPUs (AMD EPYC).", "Our DFT code, HSE06 single point with band energies, 2 runs (12 atoms, 3×3×3 k-mesh): 2.9 min (bands at 1 k-point) and 3.9 min (bands at 4 k-points) on 16 vCPUs (AMD EPYC).", "Our DFT code, r²SCAN single point with band energies (12 atoms, 36 k-points, bands at 4 k-points): 23 s on 4 vCPUs (AMD EPYC).", "Our DFT code, r²SCAN DFPT Γ-point phonons, permittivity and Born charges with their ground state (12 atoms, 32 k-points, further k-points of its own for the field's response): 67 s on 16 vCPUs (AMD EPYC).", "Our DFT code, r²SCAN DFPT Γ-point phonons with their ground state (12 atoms, 5×5×5 k-mesh): 1.8 min on 16 vCPUs (AMD EPYC).", "pydefect, finite-size charge corrections, 18 runs: 2 s each on 4 vCPUs (Intel Xeon), summing to 36 s.", "Its runs, timed or not, include those on the perfect crystal, and any on an element, but not those behind its hull of competing phases."]}}